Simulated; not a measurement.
{"formula": "Sc7Sn3N2", "space_group": "Cmmm", "property": "plasma frequency and Fermi velocity", "method": {"name": "r²SCAN", "program": "The DFT code and BoltzTraP2 26.3.1", "known_error": "In our tests on 28 metals, its plasma frequencies missed the measured ones by 13% in the median and were mostly too high, most of all in the magnets Fe and FeSn, at 1.7 and 2.6 times the measured."}, "notes": ["BoltzTraP2 interpolated the bands from 417 irreducible k-points. The sums over the Fermi surface are at 300 K, without spin–orbit coupling. The plasma frequency is Drude's, unscreened. All electrons are taken to have one mean free path λ, which isn't calculated. Correlations that make electrons heavier are left out.", "These are the figures of the magnetic order that is given, and can change much with that order."], "caution": "The crystal's structure or ground state is in some doubt; see the notes after the results.", "structure": {"cell": {"a": 4.433, "b": 23.041, "c": 4.372}, "sites": [["Sc", "2a", 0, 0, 0], ["Sc", "4i", 0, 0.1969, 0], ["Sc", "4i", 0, 0.4022, 0], ["Sc", "4j", 0, 0.0967, 0.5], ["Sn", "2c", 0.5, 0, 0.5], ["Sn", "4j", 0, 0.3089, 0.5], ["N", "4i", 0, 0.0972, 0]], "relaxed_in": "r²SCAN", "starting_structure": "a calculated one from the Alexandria database"}, "values": {"plasma_frequency_eV": 2.67, "rms_fermi_velocity_1e5_m_per_s": 2.95, "resistivity_times_mean_free_path_1e-16_ohm_m2": 21.4, "lowest_plasma_frequency_eV": 2.25, "highest_plasma_frequency_eV": 2.99, "resistivity_times_mean_free_path_along_best_axis_1e-16_ohm_m2": 17.0, "resistivity_times_mean_free_path_along_worst_axis_1e-16_ohm_m2": 29.5, "spin_polarisation_of_current_percent": 9}, "ground_state": {"method": "r²SCAN", "program": "dft", "energy_above_hull_meV_per_atom": 53, "magnetic_order": "ferromagnetic", "kind_of_order_is_decided_in_this_method": false}, "notes_on_the_results": {"notes": ["The plasma frequency is 2.99 eV along c, 2.73 along a and 2.25 along b, with a root mean square of 2.67.", "The resistivity times λ is 17.0 × 10⁻¹⁶ Ω m² along c, 20.9 along a and 29.5 along b, with a harmonic mean of 21.4.", "The mean plasma frequency is 1.97 eV for the majority spin and 1.81 eV for the minority spin, which add in squares. In these sums the two spins have 0.34 and 0.25 states per eV and atom, with root-mean-square velocities of 2.86 and 3.07 × 10⁵ m/s. With one relaxation time, the current's spin polarisation is 9%, in favour of the majority spin.", "The remaining notes are on the crystal's structure and ground state.", "Another structure of this formula, one from Alexandria in space group I4/mmm, lies 38 meV per atom below the crystal.", "The magnetic order is undecided, since the lowest states are too close to rank with confidence. DFT often gives a metal weak moments that the real one lacks, so this one's may not be real."]}, "run_times": {"this_property": ["r²SCAN single point with band energies, 5 runs (12 atoms, 480 k-points, spin-polarised): from 35 s (bands at 75 k-points) to 64 s (bands at 320 k-points) on 16 vCPUs (AMD EPYC), summing to 4.2 min.", "BoltzTraP2, band interpolation and Boltzmann transport, 3 runs (12 atoms, 16 bands): from 4 s (75 irreducible k-points) to 6 s (417 irreducible k-points) on 4 vCPUs (AMD EPYC), summing to 15 s.", "Together these used 68 vCPU-minutes."]}}